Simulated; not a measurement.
{"formula": "BaZr4(PO4)6", "space_group": "R-3", "property": "core-level shift in X-ray photoemission", "of": {"line": "O 1s", "reference": "IrO₂, in space group 136"}, "method": {"name": "r²SCAN without spin–orbit coupling, with a core electron taken out of one atom in a supercell of 35 atoms, and the valence electrons relaxed (ΔSCF). Our own script subtracts the reference crystal's result", "program": "VASP 6.6.1, with our DFT code and pydefect 0.10.1 for a charged supercell's images", "known_error": "In our tests on 16 lines of oxides with a gap, 11 shifts were 0.4 to 1.5 eV above the measured ones, by 1.1 on average, and the others, which were Ti's and those of the narrow-gap Bi₂O₂Se, were up to 0.8 below them."}, "notes": ["The hole leaves the supercell charged. The screening part includes a correction of +0.89 eV for its periodic images, with the electrons' permittivity of 2.9 to 3.0 that our DFT code gives in r²SCAN.", "Counted from the valence band's top, as the known error's measurements of such crystals are too, a shift tells as much of that top as of the atom's charge. Counted from the Fermi level, as most spectra are, the line would lie higher by up to that top's real distance from the conduction band. The top is r²SCAN's, whose error differs between kinds of state, so a small shift between two crystals with unlike tops may be the functional's.", "The sites of O are numbered as the structure lists them, and a value without a site is the mean over its atoms.", "A positive shift is a higher binding energy than the reference's. The initial-state part is from the level's depth in the ground state, and the screening part is positive where the hole is screened less well than in the reference. Satellites, vibrations and surfaces are left out.", "The level's depth is from the crystal's own cell, and the screening part from two runs of the supercell with the same settings, with the hole and without. There the hole's atom is a species of its own, and the others may have softer PAW files.", "The reference was calculated at its measured structure.", "The remaining notes are on the crystal's structure and ground state.", "The gap in r²SCAN is typically 20 to 30% too narrow, by our tests."], "structure": {"cell": {"a": 8.673, "c": 24.121}, "sites": [["Ba", "3a", 0, 0, 0], ["Zr", "6c", 0, 0, 0.1509], ["Zr", "6c", 0, 0, 0.3522], ["P", "18f", 0.0049, 0.2885, 0.7483], ["O", "18f", -0.0201, 0.1818, 0.8013], ["O", "18f", -0.0047, 0.8129, 0.9073], ["O", "18f", 0.0733, 0.223, 0.7002], ["O", "18f", 0.0573, 0.2194, 0.3989]], "relaxed_in": "r²SCAN", "starting_structure": "a measured one from the Crystallography Open Database"}, "values": {"binding_energy_from_the_valence_band_top_eV": 529.04, "binding_energy_shift_eV": -0.96, "initial_state_part_eV": -3.65, "screening_part_eV": 2.69, "binding_energy_from_the_valence_band_top_by_site_eV": {"O1": 529.1, "O2": 529.15, "O3": 528.96, "O4": 528.97}, "binding_energy_shift_by_site_eV": {"O1": -0.9, "O2": -0.85, "O3": -1.04, "O4": -1.03}, "initial_state_part_by_site_eV": {"O1": -3.59, "O2": -3.56, "O3": -3.7, "O4": -3.74}, "screening_part_by_site_eV": {"O1": 2.69, "O2": 2.71, "O3": 2.66, "O4": 2.71}, "counted_from": "the valence band's top", "reference_counted_from": "the Fermi level"}, "ground_state": {"method": "r²SCAN", "program": "our DFT code", "energy_above_hull_meV_per_atom": 0, "magnetic_order": "none"}, "run_times": {"this_property": ["Our DFT code, r²SCAN DFPT permittivity and Born charges with their ground state (35 atoms, 25 k-points, further k-points of its own for the field's response): 24 s on 16 vCPUs (AMD EPYC).", "pydefect, image-charge correction: 3 s on 4 vCPUs (AMD EPYC).", "Its runs, timed or not, include those on its reference."]}}